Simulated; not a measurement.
{"formula": "SrAgBi", "space_group": "P6_3/mmc", "property": "Seebeck coefficient against doping and temperature", "of": {"carriers": "electrons"}, "method": {"name": "Boltzmann equation at a constant relaxation time, on HSE06's bands with spin–orbit coupling, as our own script fitted them to its levels and r²SCAN's", "program": "The DFT code and BoltzTraP2 26.3.1", "known_error": "In our tests on five undoped semimetals at 300 K, it had the wrong sign in two, and missed the measured coefficients by 8 to 79 μV/K, while it gave another, Fe₂VAl, a false gap of about 1 eV. In later tests with the DFT code on ScAs and WSi₂, whose bands overlap by over 1 eV, it had the right signs, and missed their small coefficients by up to 7 μV/K. In our tests on 16 doped crystals with gaps under 1 eV in r²SCAN, it missed 66 measured coefficients by 20 μV/K in the median, and nine in ten by under 70."}, "notes": ["BoltzTraP2 interpolated the bands from 161 k-points that symmetry leaves distinct, and misses further points near the edges by about 13 meV.", "Each mass is that of one parabolic band with as many electrons and the same conductivity or Seebeck coefficient. Those are of the electrons alone, and count the undoped crystal's own among them.", "The values without an axis are for grains of all orientations side by side.", "While one sign of carrier conducts, the coefficient depends on how the relaxation time changes with energy, and not on its length. The second set of values has scattering in proportion to the density of states, which in doped crystals missed measurements by more, nearly always falling short, and sometimes had the wrong sign. Among undoped semimetals it had the measured sign in CoSi, NbP, NbAs, TaAs and ScAs, but on r²SCAN's bands not in Fe₂VAl.", "Doping only moves the Fermi level in the static crystal's bands, which is crude at 10²¹ per cm³. Phonon drag and polarons are left out, and whether the crystal can be so doped or so heated isn't calculated."], "caution": "Some of these results are doubtful; see the notes after them.", "structure": {"cell": {"a": 4.879, "c": 8.596}, "sites": [["Sr", "2a", 0, 0, 0], ["Ag", "2c", "1/3", "2/3", 0.25], ["Bi", "2d", "1/3", "2/3", 0.75]], "relaxed_in": "r²SCAN+rVV10", "starting_structure": "a measured one from the Crystallography Open Database"}, "values": {"seebeck_coefficient_microvolt_per_K": null}, "ground_state": {"method": "r²SCAN+rVV10", "program": "dft", "energy_above_hull_meV_per_atom": 0, "magnetic_order": "none"}, "notes_on_the_results": {"notes": ["The interpolation misses further points near the edges by about 13 meV, which is more than our check allows. So the figures are only a guide, and aren't counted as this crystal's values.", "The bands are r²SCAN's, corrected by a fit to HSE06's own levels at 68 k-points. Near the edges the fit misses a point that is left out of it by about 30 meV, on average.", "The bands have an overlap of 0.10 eV, against an overlap of 0.07 eV in r²SCAN with spin–orbit coupling. A narrow gap or an overlap can change much with the method, and these results with it. HSE06 was made self-consistent on a thin k-mesh, which can widen a narrow gap by about 0.05 eV.", "Within 0.3 eV of their bottom, the conduction bands have minima at M (3 valleys) and at Γ (one valley, 0.13 eV higher). Valleys with a barrier of under 15 meV between them count as one.", "If the real crystal has a gap, even HSE06 may leave it too narrow or closed, since the structure was relaxed without one, which can move the bonds that set it.", "The undoped crystal's own electrons and holes change the coefficient by 10 μV/K or more up to 10¹⁹ per cm³ at 300 K, up to 10²⁰ at 600 K and up to 10²⁰ at 900 K, and the second set's often at heavier doping and lower temperature too. Those values hang on the overlap, and on giving electrons and holes the same relaxation time.", "The undoped values hang on the overlap, and the coefficient above all on the assumption that electrons and holes have the same relaxation time. At 300, 600 and 900 K the two sets disagree even in its sign, so the bands alone don't settle it.", "The highest power factor is sought among the dopings of 10¹⁷ to 10²¹ per cm³ that give the coefficient the carriers' own sign, and leave the Fermi level within 0.5 eV of the overlap. At 300 K its coefficient is under 100 μV/K in size, so the carriers' own conduction of heat would leave a poor thermoelectric.", "The remaining notes are on the crystal's structure and ground state.", "The ground state's bands, in r²SCAN+rVV10, touch or overlap only slightly, and that functional can close a real gap."]}, "run_times": {"this_property": ["r²SCAN single point, 2 runs (6 atoms): 8 s (75 k-points) and 11 s (600 k-points) on 4 vCPUs (AMD EPYC).", "r²SCAN single point with band energies, 3 runs (6 atoms, 320 k-points): from 8 s (bands at 6 k-points) to 14 s (bands at 128 k-points) on 4 vCPUs (AMD EPYC), summing to 33 s.", "r²SCAN single point with band energies (6 atoms, 320 k-points, bands at 349 k-points): 9 s on 16 vCPUs (AMD EPYC).", "r²SCAN+SOC single point with band energies, 6 runs (6 atoms, 405 k-points): from 9 s (bands at 8 k-points) to 22 s (bands at 113 k-points) on 16 vCPUs (AMD EPYC), summing to 86 s.", "Gaussian-process model of a hybrid's correction to the bands, 5 runs: 1 to 2 s each on 4 vCPUs, summing to 8 s.", "HSE06+SOC single point with band energies, 4 runs (6 atoms, 32 k-points, light settings): from 88 s to 1.9 min (both of those: bands at 14 k-points) on 16 vCPUs (AMD EPYC), summing to 7.0 min.", "BoltzTraP2, band interpolation and Boltzmann transport (6 atoms, 6 bands, 161 irreducible k-points): 14 s on 4 vCPUs (Intel Xeon).", "BoltzTraP2, band interpolation and search for valleys (6 atoms, 6 bands, 161 irreducible k-points): 10 s on 4 vCPUs (Intel Xeon).", "Together these used 2.4 vCPU-hours."]}}